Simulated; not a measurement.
{"formula": "Ba2Gd(BO3)2Cl", "space_group": "P2_1/m", "property": "lattice thermal conductivity", "of": {"temperature_K": 600}, "method": {"name": "the phonons' Boltzmann equation with three-phonon, four-phonon and isotope scattering but none by spins, and wave-like tunnelling between branches, on forces from r²SCAN", "program": "The DFT code, phono3py 4.13 and FourPhonon 1.3, with our own scripts for the force constants", "known_error": "In our tests near 300 K, some in PBEsol, crystals that were too anharmonic for this method or had imaginary modes came out at 0.3 to 4 times the measured value."}, "notes": ["The crystal is taken as perfectly ordered, and any mixing of its elements on one kind of site, as in a solid solution, would usually lower the conductivity, and greatly if their masses differ widely.", "The forces are those of the antiferromagnetic state that was calculated, at 0 K. Heat that the spins carry is left out, and so is their scattering of phonons. That scattering would lower the lattice's part, above all where the spins are disordered. In our test at 300 K, MnF₂, MnO and MnTe, and NiO and Fe₂O₃ with a U, came out at 0.7 to 1.4 times their measured conductivities, but Cr₂O₃ at 3.4 times.", "An element's sites are numbered in the order in which the structure lists them.", "Wavevectors q are in the reciprocal axes of the conventional cell.", "The remaining notes are on the crystal's structure and ground state.", "The gap in r²SCAN is typically 20 to 30% too narrow, by our tests.", "r²SCAN can choose the wrong magnetic order, or give one to a crystal that really has none."], "caution": "Some of these results are doubtful; see the notes after them.", "values": {"conductivity_W_per_m_K": null}, "structure": {"cell": {"a": 6.478, "b": 5.336, "c": 11.384, "beta": 95.91}, "sites": [["Ba", "2e", 0.0939, 0.25, 0.2084], ["Ba", "2e", 0.3413, 0.25, 0.5735], ["Gd", "2e", 0.3461, 0.25, 0.9114], ["B", "2e", 0.6249, 0.25, 0.2778], ["B", "2e", 0.7894, 0.25, 0.9246], ["O", "2e", 0.4748, 0.25, 0.3545], ["O", "2e", 0.9902, 0.25, 0.9023], ["O", "4f", 0.2893, 0.5292, 0.7584], ["O", "4f", 0.3227, 0.5306, 0.0673], ["Cl", "2e", 0.8497, 0.25, 0.5848]], "relaxed_in": "r²SCAN", "starting_structure": "a calculated one from the Materials Project"}, "ground_state": {"method": "r²SCAN", "program": "dft", "energy_above_hull_meV_per_atom": 0, "magnetic_order": "antiferromagnetic"}, "notes_on_the_results": {"notes": ["The conductivity isn't settled, since at 600 K the calculated widths of its phonons are on average 9.9% of their frequencies, and we trust this perturbation theory only up to 8%. Without four-phonon scattering, whose calculated rates are unsure once they are so high, the mean width would be 6.2%. The fitted force constants give no imaginary phonon.", "The solution itself came to 0.82 W/(m K), as a mean over directions. That and the figures below may be far off, and count as no values. In our tests, crystals that were too anharmonic mostly came out at 0.4 to 0.9 times their measured conductivities, but CuI at 4 times. The force constants were fitted to the forces in 70 randomly displaced supercells, with Born charges found by perturbation theory with PBEsol, on the crystal as relaxed in that.", "By direction, the solution came to 0.91 W/(m K) along a, 0.88 along b and 0.70 along c, and its principal values are 0.61, 0.88 and 0.96. The lowest lies 23° from the normal to a and b.", "The heat capacity is 2.24 MJ/(m³ K). In displacements as large as classical thermal motion's, the cubic forces are 20% of the harmonic ones. The strongest bonds set that figure, which says little of a loosely held atom. Over all the modes, most of which carry little heat, the phonons' widths are on average 9.9% of their frequencies, and would be 6.2% without four-phonon scattering. Four-phonon collisions make 24% of the scattering of those that carry the heat.", "Half of the heat is carried by phonons below 40 cm⁻¹, and nine tenths below 287, in a spectrum that reaches 1414 and whose widest gap runs from 966 to 1181. Half is carried by free paths of over 5.2 nm, in modes that hold 0.53% of the heat capacity. Half is carried by phonons that are faster than 2.1 km/s, and half by those that live longer than 2.0 ps. These medians follow whichever modes still carry the heat, so more scattering can raise them.", "By frequency, in steps of 100 cm⁻¹ from zero, the shares of the heat are 77, 8, 6, 3, 0, 1 and 3%, with 3% above 700. By branch, counted from the lowest at each wavevector, the first 6 carry 22, 24, 17, 3, 4 and 1%, and the other 66 together 28%.", "These are the 8 modes with the largest shares of the heat on this mesh of 315 wavevectors, each with its number of equivalent wavevectors, its frequency, speed and lifetime, and their joint share: branch 3 at q = (0, 0, 1/5), ×2, 24 cm⁻¹, 4.1 km/s, 12 ps, 4.9%; branch 1 at q = (0, 0, 1/5), ×2, 13 cm⁻¹, 2.1 km/s, 34 ps, 3.8%; branch 2 at q = (0, 1/9, 1/5), ×4, 24 cm⁻¹, 2.8 km/s, 9.1 ps, 3.5%; branch 3 at q = (1/7, 0, 0), ×2, 40 cm⁻¹, 4.6 km/s, 4.2 ps, 3.0%; branch 2 at q = (0, 1/9, 0), ×2, 22 cm⁻¹, 3.1 km/s, 9.7 ps, 3.0%; branch 2 at q = (1/7, 0, 0), ×2, 19 cm⁻¹, 2.7 km/s, 11 ps, 2.7%; branch 3 at q = (0, 1/9, 0), ×2, 36 cm⁻¹, 4.8 km/s, 3.7 ps, 2.7%; branch 1 at q = (1/7, 0, 0), ×2, 16 cm⁻¹, 2.1 km/s, 16 ps, 2.5%. The modes nearest Γ also stand for the longer waves that the mesh misses, so their shares, and those of the lowest frequencies, depend on the mesh. The four-phonon rates are sampled at random, so the lifetime and share of a mode that is scattered mostly that way can be far off.", "It would be 19% higher without four-phonon scattering, 1% higher with one isotope of each element, and the same by relaxation times, which treat every collision as resisting the flow. Tunnelling between modes gives 50% of it, or 0.41 W/(m K), which is left out of the shares of the heat above. Our own correction for the longest sound waves, which phono3py's mesh samples poorly, gives 8% of the conductivity. In grains of 100 nm, whose walls scatter every phonon, it is 0.77 W/(m K), or 94% as much. That includes 0.41 W/(m K) of tunnelling, which was calculated again with the walls' scattering added to the modes' widths. Of the heat in those grains, tunnelling aside, half is carried below 44 cm⁻¹ and nine tenths below 306, and the lowest three branches carry 58%. With tunnelling, the conductivity within such a grain is 0.86 W/(m K) along a, 0.84 along b and 0.63 along c. Tunnelling isn't calculated again for the mean values without four-phonon scattering and with one isotope of each element, but is held at 0.41 W/(m K).", "By the fitted force constants, the lowest optical mode at Γ is 49 cm⁻¹, moving the atoms mostly along a, with 53% of its kinetic energy on Ba (46% on Ba2), 22% on Gd and 15% on Cl; and the lowest mode of the waves that double the cell, at q = (0, 0, 1/2), is 27 cm⁻¹, moving the atoms mostly along b, with 43% of its kinetic energy on Ba (41% on Ba1), 36% on Gd and 17% on O. Under 40 cm⁻¹ the fit can be off by tens of cm⁻¹, and can hide a weak instability. A mode can be low because its atoms are heavy, so these shares needn't show which atom is held most loosely.", "At 600 K its phonons are strongly damped. Heat then also shifts their frequencies, which is left out, and can change the value by a third or more.", "A separate calculation of its harmonic spectrum, by frozen waves, found no imaginary mode at its own wavevectors."]}, "run_times": {"this_property": ["Drawing of randomly displaced supercells: 2 s on 4 vCPUs (Intel Xeon).", "r²SCAN single point, 74 runs (spin-polarised): from 15 s (72 atoms, 2 k-points) to 86 s (120 atoms, 6 k-points) on 16 vCPUs (AMD EPYC), summing to 41 min.", "PBEsol single point (24 atoms, 24 k-points, spin-polarised): 24 s on 4 vCPUs (AMD EPYC).", "PBEsol single point (24 atoms, 108 k-points, spin-polarised): 26 s on 16 vCPUs (AMD EPYC).", "PBEsol relaxation (24 atoms, 24 k-points, spin-polarised, 7 steps): 27 s on 16 vCPUs (AMD EPYC).", "PBEsol single point with band energies, 3 runs (24 atoms, 108 k-points, spin-polarised): from 33 s (bands at 20 k-points) to 36 s (bands at 27 k-points) on 16 vCPUs (AMD EPYC), summing to 1.7 min.", "PBEsol DFPT permittivity and Born charges with their ground state (24 atoms, 24 k-points, further k-points of its own for the field's response, spin-polarised): 1.7 min on 16 vCPUs (AMD EPYC).", "phono3py and FourPhonon, phonon Boltzmann transport with three-phonon scattering and randomly sampled four-phonon processes, after a fit of force constants to given forces (24 atoms, 315 three-phonon q-points): 12 min on 16 vCPUs (Intel Xeon).", "Together these used 15 vCPU-hours."]}}